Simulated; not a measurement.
{"formula": "PdAu3In3Sn3", "space_group": "P3m1", "property": "electric field gradients and quadrupole couplings", "method": {"name": "r²SCAN", "program": "our DFT code", "known_error": "These runs use's own PAW data, which differ from the ground state's."}, "notes": ["The gradients are for atoms at rest. Vzz is the tensor's principal value of largest size. A coupling is the size of eQVzz/h, for the isotope's tabulated quadrupole moment Q (Stone, IAEA, INDC(NDS)-0833, 2021). A site's number counts its element's sites in the structure's order.", "Spin–orbit coupling is left out, which can move the gradients at and beside Au, In and Sn. In our tests it moved some heavy elements' by next to nothing, and Bi's in Bi₂Se₃ by over half."], "structure": {"cell": {"a": 4.46, "c": 13.313}, "sites": [["Pd", "1a", 0, 0, 0], ["Au", "1a", 0, 0, 0.2068], ["Au", "1b", "1/3", "2/3", 0.4998], ["Au", "1b", "1/3", "2/3", 0.7132], ["In", "1a", 0, 0, 0.421], ["In", "1b", "1/3", "2/3", 0.283], ["In", "1b", "1/3", "2/3", 0.9332], ["Sn", "1a", 0, 0, 0.7954], ["Sn", "1c", "2/3", "1/3", 0.0941], ["Sn", "1c", "2/3", "1/3", 0.603]], "relaxed_in": "r²SCAN", "starting_structure": "a calculated one, made by putting other elements into a structure from the Materials Project or the Crystallography Open Database and relaxing it with the learned potential PET-OMat"}, "values": {"sites": {"Pd": {"Vzz_1e21_V_per_m2": -3.65, "asymmetry": 0.0, "isotope": "105Pd", "quadrupole_coupling_size_MHz": 58.3, "highest_NQR_line_MHz": 17.5}, "Au1": {"Vzz_1e21_V_per_m2": -12.7, "asymmetry": 0.0, "Vzz_axis": "along c (along its bonds to In and Pd)", "isotope": "197Au", "quadrupole_coupling_size_MHz": 168, "highest_NQR_line_MHz": 83.8}, "Au2": {"Vzz_1e21_V_per_m2": -5.15, "asymmetry": 0.0, "Vzz_axis": "along c (along its bonds to Au and In)", "isotope": "197Au", "quadrupole_coupling_size_MHz": 68.1, "highest_NQR_line_MHz": 34.1}, "Au3": {"Vzz_1e21_V_per_m2": -4.59, "asymmetry": 0.0, "Vzz_axis": "along c (along its bonds to Au and In)", "isotope": "197Au", "quadrupole_coupling_size_MHz": 60.6, "highest_NQR_line_MHz": 30.3}, "In1": {"Vzz_1e21_V_per_m2": -1.44, "asymmetry": 0.0, "isotope": "115In", "quadrupole_coupling_size_MHz": 27.0, "highest_NQR_line_MHz": 4.5}, "In2": {"Vzz_1e21_V_per_m2": 1.21, "asymmetry": 0.0, "isotope": "115In", "quadrupole_coupling_size_MHz": 22.7, "highest_NQR_line_MHz": 3.78}, "In3": {"Vzz_1e21_V_per_m2": 6.68, "asymmetry": 0.0, "isotope": "115In", "quadrupole_coupling_size_MHz": 125, "highest_NQR_line_MHz": 20.8}, "Sn1": {"Vzz_1e21_V_per_m2": -8.96, "asymmetry": 0.0}, "Sn2": {"Vzz_1e21_V_per_m2": 11.2, "asymmetry": 0.0}, "Sn3": {"Vzz_1e21_V_per_m2": 9.46, "asymmetry": 0.0}}}, "ground_state": {"method": "r²SCAN", "program": "our DFT code", "energy_above_hull_meV_per_atom": 17, "magnetic_order": "none"}, "notes_on_the_results": {"notes": ["By Löwdin's projections in our DFT code, Au1's d orbitals hold 9.60 electrons, and dxy + dx²−y² − (dxz + dyz)/2 − dz² is +0.01, with z along the axis of Vzz; Au2's d orbitals hold 9.60 electrons, and dxy + dx²−y² − (dxz + dyz)/2 − dz² is 0.00, with z along the axis of Vzz; Au3's d orbitals hold 9.60 electrons, and dxy + dx²−y² − (dxz + dyz)/2 − dz² is 0.00, with z along the axis of Vzz. These counts move charge from anions to cations, so they compare only between sites with like neighbours, and to about 0.03 electron. A positive imbalance makes Vzz more positive, but uneven p orbitals, which aren't counted, often outweigh it.", "The gradient at Pd is what is left of large parts that cancel. In our repeats of gradients over 0.3 × 10²¹ V/m² that passed our other checks, our DFT code's and VASP's sizes differed by over a quarter at 3 of 36 sites of Pd.", "The gradient at Au1, Au2 and Au3 is less sure than the known error says. Those of linear gold(I) were 11 to 38% too small, and those of square-planar gold(III) up to 1.9 mm/s off, most of all where the measured one is near zero.", "At Pd, In1, In2, In3, Sn1, Sn2 and Sn3, a coarser mesh of k-points may change the gradient by up to a quarter, or by 0.04 × 10²¹ V/m² where it is small."]}, "run_times": {"this_property": ["Our DFT code, r²SCAN single point with electric field gradients (10 atoms, 1,944 k-points): 76 s on 4 vCPUs (Intel Xeon).", "Our DFT code, r²SCAN single point with electric field gradients on a coarser k-mesh as a check (10 atoms, 980 k-points): 2.1 min on 4 vCPUs (Intel Xeon).", "Our DFT code, r²SCAN single point (10 atoms, 484 k-points): 51 s on 4 vCPUs (AMD EPYC).", "Together these used 17 vCPU-minutes."]}}